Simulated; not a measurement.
{"formula": "La3FeInS7", "space_group": "P6_3", "property": "surface energy and band edges", "of": {"face": "(1 0 -1 0)", "termination": "S, with S at 0.47 Å and La at 0.94 Å beneath it as cut"}, "method": {"name": "r²SCAN on a slab", "program": "dft", "known_error": "We haven't tested such a face's values against measurement."}, "notes": ["Those differ slightly, which adds to the error of any difference between the runs, and can by itself fail a check.", "The slab was started in the crystal's magnetic order, and no other was tried at the face.", "The surface stress is rough: in our test on one face of a metal, it went from 0.8 to 1.9 N/m with the mesh and the thickness.", "The moments are sizes, for each element's outermost atoms, however deep those lie. Each is within a sphere whose radius is about 0.4 of its atom's shortest bond, so a change in that bond at the face changes the value by that alone.", "The cut breaks 12.5 La–S (2.87 to 3.12 Å) bonds per nm², for the two new faces together.", "The slab's atoms weren't shaken in DFT, so any distortion that orders the orbitals at the face may have been missed. In our tests with a U on six faces whose ions have a choice of orbitals, shaking lowered two surface energies, by 12 and 23%.", "The slab is bare and stoichiometric. A learned potential (PET-OMat) chose its cut and starting positions, from which r²SCAN relaxed it, with its middle held. A reconstruction may have been missed.", "The remaining notes are on the crystal's structure and ground state.", "r²SCAN can choose the wrong magnetic order, or give one to a crystal that really has none."], "caution": "Some of these results are doubtful; see the notes after them.", "structure": {"cell": {"a": 10.179, "c": 6.337}, "sites": [["La", "6c", 0.1497, 0.3737, 0], ["Fe", "2a", 0, 0, 0.3109], ["In", "2b", "1/3", "2/3", 0.4275], ["S", "2b", "1/3", "2/3", 0.8067], ["S", "6c", 0.0829, 0.5683, 0.2613], ["S", "6c", 0.0939, 0.2268, 0.5722]], "relaxed_in": "r²SCAN", "starting_structure": "a measured one from the Crystallography Open Database", "slab": {"atoms": 48, "thickness_A": 17.7, "surface_cell": {"a": 6.34, "b": 10.13, "gamma": 90.0}}}, "values": {"surface_energy_J_per_m2": 0.65, "ionisation_energy_eV": null, "electron_affinity_eV": null, "highest_filled_level_of_the_slab_below_the_vacuum_eV": 4.86, "tensile_surface_stress_averaged_over_directions_N_per_m": 1.3, "outer_atoms_move_out_from_slab_middle_A": {"S": -0.33}, "moment_within_spheres_of_topmost_atoms_μB": {"Fe": 3.37}, "their_moment_within_spheres_in_the_crystal_μB": {"Fe": 3.39}}, "ground_state": {"method": "r²SCAN", "program": "dft", "energy_above_hull_meV_per_atom": 13, "magnetic_order": "antiferromagnetic", "kind_of_order_is_decided_in_this_method": false}, "notes_on_the_results": {"notes": ["A thicker slab gave no result, so no band edges are given, and its other values are from one thin slab alone. A run needed more time or memory than it was given.", "Another cut of this face gives 0.59 J/m².", "The remaining notes are on the crystal's structure and ground state.", "The magnetic order is undecided, since the states that were compared may fill their orbitals differently.", "A distortion to a lower symmetry strains the crystal by up to 0.6% and shifts atoms by up to 0.04 Å, which is averaged out in the structure that is given.", "Without a U, the gap in r²SCAN of a compound with moments on an open d shell can be several times too narrow."]}, "run_times": {"this_property": ["The learned potential PET-OMat, first guess at the structure, which DFT may not use (48 atoms): 11 s on 4 vCPUs (Intel Xeon).", "The learned potential PET-OMat, screening and relaxations of candidate slabs, 7 runs: from 8 s (at most 96 atoms) to 9.5 min (at most 200 atoms, 7 faces) on 16 vCPUs, summing to 26 min.", "r²SCAN single point, 6 runs (spin-polarised, cell with vacuum): from 12 min (240 atoms, 4 k-points) to 69 min (192 atoms, 15 k-points) on 32 vCPUs, summing to 2.9 h.", "r²SCAN single point, 5 runs (48 atoms, spin-polarised): from 1.8 min (36 k-points) to 2.9 min (15 k-points, cell with vacuum) on 16 vCPUs (AMD EPYC), summing to 12 min.", "r²SCAN single point, out of memory, 2 runs (240 atoms, 16 k-points, spin-polarised, cell with vacuum): 24 to 25 s each on 16 vCPUs (AMD EPYC).", "r²SCAN relaxation in a fixed cell, 2 runs (48 atoms, 12 k-points, spin-polarised, cell with vacuum): 3.2 min (6 steps) and 3.9 min (5 steps) on 16 vCPUs (AMD EPYC).", "r²SCAN relaxation in a fixed cell (96 atoms, 12 k-points, spin-polarised, cell with vacuum, 6 steps): 4.1 h on 16 vCPUs (AMD EPYC).", "r²SCAN single point (96 atoms, 15 k-points, spin-polarised, cell with vacuum): 2.3 h on 16 vCPUs (AMD EPYC).", "r²SCAN single point (48 atoms, 195 k-points, spin-polarised): 54 min on 32 vCPUs (AMD EPYC).", "r²SCAN single point with band energies (96 atoms, 15 k-points, bands at 17 k-points, spin-polarised, cell with vacuum): 15 min on 16 vCPUs (AMD EPYC).", "r²SCAN single point with band energies (144 atoms, 24 k-points, bands at 14 k-points, spin-polarised, cell with vacuum): 29 min on 32 vCPUs (Intel Xeon).", "HSE06 single point with band energies (24 atoms, 12 k-points, bands at 1 k-point, spin-polarised): 80 s on 32 vCPUs (AMD EPYC).", "r²SCAN single point with band energies, 2 runs (24 atoms, bands at 1 k-point, spin-polarised): 35 s (12 k-points) and 71 s (45 k-points) on 16 vCPUs (AMD EPYC).", "r²SCAN single point, 6 runs (spin-polarised): from 62 s (48 atoms, 6 k-points, cell with vacuum) to 13 min (144 atoms, 6 k-points, cell with vacuum) on 16 vCPUs (AMD EPYC), summing to 33 min.", "r²SCAN single point, 4 runs (spin-polarised): from 7.9 min (48 atoms, 264 k-points) to 34 min (144 atoms, 24 k-points, cell with vacuum) on 32 vCPUs, summing to 86 min.", "HSE06 single point (48 atoms, 6 k-points, spin-polarised, cell with vacuum): 9.9 min on 16 vCPUs (AMD EPYC).", "HSE06 single point (96 atoms, 4 k-points, spin-polarised, cell with vacuum): 25 min on 32 vCPUs (Intel Xeon).", "r²SCAN relaxation in a fixed cell, with its SCF unconverged, 2 runs (96 atoms, 12 k-points, spin-polarised, cell with vacuum, 1 step): 6.6 to 12 h each on 16 vCPUs (AMD EPYC).", "r²SCAN relaxation in a fixed cell, out of memory (96 atoms, 12 k-points, spin-polarised, cell with vacuum): 10 s on 32 vCPUs (AMD EPYC).", "r²SCAN relaxation in a fixed cell (96 atoms, 6 k-points, spin-polarised, cell with vacuum, 7 steps): 9.6 min on 16 vCPUs (AMD EPYC).", "r²SCAN relaxation in a fixed cell, 2 runs (144 atoms, spin-polarised, cell with vacuum): 14 min (6 k-points, 8 steps) and 21 min (12 k-points, 5 steps) on 32 vCPUs.", "Together these used 649 vCPU-hours.", "These runs were for 8 cuts of its faces together."]}}